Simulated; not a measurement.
{"material": "KNbO₃/LaGaO₃ on LaGaO₃(001)", "family": "junctions of perovskite oxides", "design": {"substrate": "LaGaO3", "face": "001", "first": "KNbO3", "second": "LaGaO3"}, "junction": "KNbO₃/LaGaO₃ on LaGaO₃(001)", "structure": "perovskite", "substrate": "LaGaO₃", "face": "(001)", "method": {"program": "dft", "version": "0.2.0 for most permittivities and relaxations of superlattices", "settings": "PAW at 520 eV. Each layer is relaxed in r²SCAN as a strained bulk crystal. Its band edges are those of a dielectric-dependent hybrid, which is PBE0 with its share of exact exchange set once to the inverse of the layer's electronic permittivity in r²SCAN. r²SCAN adds the shifts from a finer k-mesh and from spin–orbit coupling. The potentials at the atoms of an r²SCAN superlattice line up the two layers, whose middles are held while the interfaces relax, and the barriers are the mean of its two interfaces'."}, "check_against_measurements": {"summary": "The barrier for holes was compared with five measured junctions (Schafranek et al., 2011; Treske et al., 2015; Baniecki et al., 2017; Kim et al., 2019; Hoffmann et al., 2026), which are too few for a verdict. Two of the five are photoemission values that their authors think 0.3 and 0.4 eV too small, and two more junctions were left out since laboratories disagree. Its mean error was 0.58 eV in a value, more than the measured values' mean size of 0.34 eV, and 0.43 eV in a change between two junctions, which beats predicting no change (0.73 eV) only through one of the five. Two barriers calculated as 1.1 eV were measured as 0.16 and 0.30 eV, and one calculated as −0.54 eV as 0.15 eV. HSE06, which hadn't been chosen beforehand, did better on the same five, with 0.37 eV in a value and 0.16 eV in a change. The barrier for electrons did worse than predicting no change, with a mean error of 1.2 eV on six junctions, whose values were derived from valence offsets and gaps, or from tunnelling fits that their authors call underestimates (Kim et al., 2017 and 2019; Cho et al., 2021). Alloys and the gaps are unchecked.", "properties": {"barrier for holes": {"bar": "missed, with too few cases, an error in a change of 0.43 eV, against a bar of 0.35 and 0.73 for predicting no change, and an error in a value of 0.58 eV, against a bar of 0.17", "least_change_taken_as_resolved": "0.75 eV"}}, "failed": {"barrier for electrons": "an error in a change of 0.83 eV, against a bar of 0.13 and 0.27 for predicting no change"}}, "warnings": "An alloy is one small ordered cell, the interfaces are undoped, and the atoms don't vibrate. Whether a layer could be grown, or would relax its strain, separate or take another structure, is untested. Each bulk layer keeps a centre of inversion, so a ferroelectric is calculated unpolarised. The superlattice's free planes can polarise. In five junctions with a titanate, barring their moves in the plane changed the r²SCAN line-up by up to 0.05 eV. Relaxed in the DFT code's r²SCAN, eleven alloys' lattice constants lay from 0.1% below to 0.8% above the interpolated ones, so an alloy's strains can be out by that much. Two B cations in equal amounts are in rock-salt order, whose gap may be far from a random alloy's. The layers share an AO plane at one interface and a BO₂ plane at the other, and the barriers are the mean of the two. Those planes leave no charge even where the cations' valences differ, so any electron gas is left out.", "definitions": "The barrier for electrons is the second layer's conduction edge less the first's, and that for holes is the first's valence edge less the second's. Of the four methods, the last is the result, and the only one that the check against measurements speaks of. The substrate only sets the lattice in the plane. Strain is positive under tension, against a lattice that in an alloy is interpolated linearly between calculated ones.", "barriers_from_the_first_layer_into_the_second_eV": {"r²SCAN": {"electrons": 2.612, "holes": -0.217}, "HSE06": {"electrons": 2.7, "holes": -0.166}, "dielectric-dependent hybrid": {"electrons": 2.736, "holes": 0.051}, "that hybrid with spin–orbit coupling": {"electrons": 2.777, "holes": 0.055}}, "calculated_alignment": "between straddling and staggered, as one barrier is under 0.1 eV", "layers": [{"material": "KNbO₃", "is_an_ordered_model_of_an_alloy": false, "strains_along_the_cell_vectors_in_the_plane_percent": [-2.53, -2.53], "principal_strains_in_the_plane_percent": [-2.53, -2.53], "strain_along_the_growth_percent": 1.03, "mean_bonds_A": {"Nb–O": 1.971}, "mean_B_O_B_angles_degrees": {"in the plane": 180.0, "across the plane": 180.0}, "electronic_permittivity_r2scan": 5.62, "share_of_exact_exchange": 0.178, "orbitals_of_the_edges_r2scan": {"valence": {"O 2p": 0.999}, "conduction": {"Nb 4d": 1.0}}, "gap_eV": {"r²SCAN": 2.007, "HSE06": 2.901, "dielectric-dependent hybrid": 3.034, "that hybrid with spin–orbit coupling": 2.989}, "structure_before_relaxing_A": {"symbols": ["O", "O", "O", "O", "O", "O", "O", "O", "O", "O", "O", "O", "Nb", "Nb", "Nb", "Nb", "K", "K", "K", "K"], "cell": [[5.509, 0.0, 0.0], [0.0, 5.509, 0.0], [0.0, 0.0, 8.115833]], "positions": [[1.239525, 1.514975, -0.202925], [3.994025, 1.239525, 0.202925], [1.514975, 4.269475, -0.202925], [4.269475, 3.994025, 0.202925], [0.275411, 0.0, 2.028958], [2.479089, 2.7545, 2.028958], [1.239525, 1.514975, 4.260841], [3.994025, 1.239525, 3.854992], [1.514975, 4.269475, 4.260841], [4.269475, 3.994025, 3.854992], [-0.275411, 0.0, 6.086875], [3.029911, 2.7545, 6.086875], [0.0, 0.0, 0.0], [2.7545, 2.7545, 0.0], [0.0, 0.0, 4.057917], [2.7545, 2.7545, 4.057917], [2.7545, 0.0, 2.028958], [0.0, 2.7545, 2.028958], [2.7545, 0.0, 6.086875], [0.0, 2.7545, 6.086875]]}, "structure_after_relaxing_A": {"symbols": ["O", "O", "O", "O", "O", "O", "O", "O", "O", "O", "O", "O", "Nb", "Nb", "Nb", "Nb", "K", "K", "K", "K"], "cell": [[5.509, 0.0, 0.0], [0.0, 5.509, 0.0], [0.0, 0.0, 8.074342]], "positions": [[1.377118, 1.377382, 8.074404], [4.131618, 1.377118, -6.2e-05], [1.377382, 4.131882, 8.074404], [4.131882, 4.131618, -6.2e-05], [-6.2e-05, -4e-06, 2.018586], [2.754562, 2.754496, 2.018586], [1.377118, 1.377382, 4.037109], [4.131618, 1.377118, 4.037233], [1.377382, 4.131882, 4.037109], [4.131882, 4.131618, 4.037233], [5.509062, 4e-06, 6.055757], [2.754438, 2.754504, 6.055757], [0.0, -0.0, 0.0], [2.7545, 2.7545, 0.0], [0.0, -0.0, 4.037171], [2.7545, 2.7545, 4.037171], [2.754516, -5e-06, 2.018586], [-1.6e-05, 2.754495, 2.018586], [2.754484, 5e-06, 6.055757], [1.6e-05, 2.754505, 6.055757]]}}, {"material": "LaGaO₃", "is_an_ordered_model_of_an_alloy": false, "strains_along_the_cell_vectors_in_the_plane_percent": [0.0, 0.0], "principal_strains_in_the_plane_percent": [0.0, 0.0], "strain_along_the_growth_percent": -0.03, "mean_bonds_A": {"Ga–O": 1.98}, "mean_B_O_B_angles_degrees": {"in the plane": 159.9, "across the plane": 157.8}, "electronic_permittivity_r2scan": 4.63, "share_of_exact_exchange": 0.216, "orbitals_of_the_edges_r2scan": {"valence": {"O 2p": 0.931, "La 5p": 0.015, "La 5d": 0.041, "La 4f": 0.008}, "conduction": {"O 2s": 0.252, "O 2p": 0.09, "Ga 4s": 0.513, "La 5s": 0.013, "La 6s": 0.073, "La 5d": 0.049, "La 4f": 0.009}}, "gap_eV": {"r²SCAN": 4.402, "HSE06": 5.435, "dielectric-dependent hybrid": 5.822, "that hybrid with spin–orbit coupling": 5.822}, "structure_before_relaxing_A": {"symbols": ["O", "O", "O", "O", "O", "O", "O", "O", "O", "O", "O", "O", "Ga", "Ga", "Ga", "Ga", "La", "La", "La", "La"], "cell": [[5.509, 0.0, 0.0], [0.0, 5.509, 0.0], [0.0, 0.0, 7.79]], "positions": [[1.239525, 1.514975, -0.194773], [3.994025, 1.239525, 0.194773], [1.514975, 4.269475, -0.194773], [4.269475, 3.994025, 0.194773], [0.275418, 0.0, 1.9475], [2.479082, 2.7545, 1.9475], [1.239525, 1.514975, 4.089773], [3.994025, 1.239525, 3.700227], [1.514975, 4.269475, 4.089773], [4.269475, 3.994025, 3.700227], [-0.275418, 0.0, 5.8425], [3.029918, 2.7545, 5.8425], [0.0, 0.0, 0.0], [2.7545, 2.7545, 0.0], [0.0, 0.0, 3.895], [2.7545, 2.7545, 3.895], [2.7545, 0.0, 1.9475], [0.0, 2.7545, 1.9475], [2.7545, 0.0, 5.8425], [0.0, 2.7545, 5.8425]]}, "structure_after_relaxing_A": {"symbols": ["O", "O", "O", "O", "O", "O", "O", "O", "O", "O", "O", "O", "Ga", "Ga", "Ga", "Ga", "La", "La", "La", "La"], "cell": [[5.509, 0.0, 0.0], [0.0, 5.509, 0.0], [0.0, 0.0, 7.788001]], "positions": [[1.243878, 1.513764, 7.500747], [3.998378, 1.240736, 0.287254], [1.510622, 4.268264, 7.500747], [4.265122, 3.995236, 0.287254], [0.379071, 0.049131, 1.947], [2.375429, 2.803631, 1.947], [1.243878, 1.513764, 4.181254], [3.998378, 1.240736, 3.606747], [1.510622, 4.268264, 4.181254], [4.265122, 3.995236, 3.606747], [5.129929, -0.049131, 5.841001], [3.133571, 2.705369, 5.841001], [0.0, 0.0, 0.0], [2.7545, 2.7545, 0.0], [0.0, 0.0, 3.894], [2.7545, 2.7545, 3.894], [2.785178, -0.117727, 1.947], [-0.030678, 2.636773, 1.947], [2.723822, 0.117727, 5.841001], [0.030678, 2.872227, 5.841001]]}}], "superlattice": {"thicknesses_A": {"KNbO₃": 22.2, "LaGaO₃": 25.3}, "atoms_held": [1, 3, 6, 8, 11, 14, 17, 20, 23, 26, 29, 31, 34, 36, 39, 42, 45, 48, 51, 53, 56, 59, 63, 66, 70, 73, 76, 79, 82, 85, 89, 92, 95, 98, 102, 105, 108, 111, 115, 118], "structure_before_relaxing_A": {"symbols": ["O", "O", "O", "O", "O", "O", "O", "O", "O", "O", "O", "O", "O", "O", "O", "O", "O", "O", "O", "O", "O", "O", "O", "O", "O", "O", "O", "O", "O", "O", "O", "O", "O", "Nb", "Nb", "Nb", "Nb", "Nb", "Nb", "Nb", "Nb", "Nb", "Nb", "Nb", "K", "K", "K", "K", "K", "K", "K", "K", "K", "K", "K", "O", "O", "O", "O", "O", "O", "O", "O", "O", "O", "O", "O", "O", "O", "O", "O", "O", "O", "O", "O", "O", "O", "O", "O", "O", "O", "O", "O", "O", "O", "O", "O", "O", "O", "O", "O", "O", "O", "O", "Ga", "Ga", "Ga", "Ga", "Ga", "Ga", "Ga", "Ga", "Ga", "Ga", "Ga", "Ga", "Ga", "La", "La", "La", "La", "La", "La", "La", "La", "La", "La", "La", "La", "La"], "cell": [[5.509, 0.0, 0.0], [0.0, 5.509, 0.0], [0.0, 0.0, 47.515444]], "positions": [[1.377118, 1.377382, 6.2e-05], [1.377118, 1.377382, 8.074404], [1.377118, 1.377382, 16.148746], [4.131618, 1.377118, 8.07428], [4.131618, 1.377118, 16.148622], [1.377382, 4.131882, 6.2e-05], [1.377382, 4.131882, 8.074404], [1.377382, 4.131882, 16.148746], [4.131882, 4.131618, 8.07428], [4.131882, 4.131618, 16.148622], [5.508938, 5.508996, 2.018586], [5.508938, 5.508996, 10.092928], [5.508938, 5.508996, 18.16727], [2.754562, 2.754496, 2.018586], [2.754562, 2.754496, 10.092928], [2.754562, 2.754496, 18.16727], [1.377118, 1.377382, 4.037109], [1.377118, 1.377382, 12.111451], [1.377118, 1.377382, 20.185793], [4.131618, 1.377118, 4.037233], [4.131618, 1.377118, 12.111575], [4.131618, 1.377118, 20.185917], [1.377382, 4.131882, 4.037109], [1.377382, 4.131882, 12.111451], [1.377382, 4.131882, 20.185793], [4.131882, 4.131618, 4.037233], [4.131882, 4.131618, 12.111575], [4.131882, 4.131618, 20.185917], [6.2e-05, 4e-06, 6.055757], [6.2e-05, 4e-06, 14.130099], [2.754438, 2.754504, 6.055757], [2.754438, 2.754504, 14.130099], [2.754438, 2.754504, 22.204441], [0.0, 0.0, -0.0], [0.0, 0.0, 8.074342], [0.0, 0.0, 16.148684], [2.7545, 2.7545, 8.074342], [2.7545, 2.7545, 16.148684], [0.0, 0.0, 4.037171], [0.0, 0.0, 12.111513], [0.0, 0.0, 20.185855], [2.7545, 2.7545, 4.037171], [2.7545, 2.7545, 12.111513], [2.7545, 2.7545, 20.185855], [2.754516, 5.508995, 2.018586], [2.754516, 5.508995, 10.092928], [2.754516, 5.508995, 18.16727], [5.508984, 2.754495, 2.018586], [5.508984, 2.754495, 10.092928], [5.508984, 2.754495, 18.16727], [2.754484, 5e-06, 6.055757], [2.754484, 5e-06, 14.130099], [1.6e-05, 2.754505, 6.055757], [1.6e-05, 2.754505, 14.130099], [1.6e-05, 2.754505, 22.204441], [1.243878, 1.513764, 23.864187], [1.243878, 1.513764, 31.652188], [1.243878, 1.513764, 39.440189], [3.998378, 1.240736, 24.438695], [3.998378, 1.240736, 32.226696], [3.998378, 1.240736, 40.014697], [3.998378, 1.240736, 0.287254], [1.510622, 4.268264, 23.864187], [1.510622, 4.268264, 31.652188], [1.510622, 4.268264, 39.440189], [4.265122, 3.995236, 24.438695], [4.265122, 3.995236, 32.226696], [4.265122, 3.995236, 40.014697], [4.265122, 3.995236, 0.287254], [0.379071, 0.049131, 26.098441], [0.379071, 0.049131, 33.886442], [0.379071, 0.049131, 41.674443], [2.375429, 2.803631, 26.098441], [2.375429, 2.803631, 33.886442], [2.375429, 2.803631, 41.674443], [1.243878, 1.513764, 28.332695], [1.243878, 1.513764, 36.120696], [1.243878, 1.513764, 43.908697], [3.998378, 1.240736, 27.758188], [3.998378, 1.240736, 35.546189], [3.998378, 1.240736, 43.33419], [1.510622, 4.268264, 28.332695], [1.510622, 4.268264, 36.120696], [1.510622, 4.268264, 43.908697], [4.265122, 3.995236, 27.758188], [4.265122, 3.995236, 35.546189], [4.265122, 3.995236, 43.33419], [5.129929, 5.459869, 22.204441], [5.129929, 5.459869, 29.992442], [5.129929, 5.459869, 37.780443], [5.129929, 5.459869, 45.568444], [3.133571, 2.705369, 29.992442], [3.133571, 2.705369, 37.780443], [3.133571, 2.705369, 45.568444], [0.0, 0.0, 24.151441], [0.0, 0.0, 31.939442], [0.0, 0.0, 39.727443], [2.7545, 2.7545, 24.151441], [2.7545, 2.7545, 31.939442], [2.7545, 2.7545, 39.727443], [2.7545, 2.7545, 0.0], [0.0, 0.0, 28.045441], [0.0, 0.0, 35.833442], [0.0, 0.0, 43.621443], [2.7545, 2.7545, 28.045441], [2.7545, 2.7545, 35.833442], [2.7545, 2.7545, 43.621443], [2.785178, 5.391273, 26.098441], [2.785178, 5.391273, 33.886442], [2.785178, 5.391273, 41.674443], [5.478322, 2.636773, 26.098441], [5.478322, 2.636773, 33.886442], [5.478322, 2.636773, 41.674443], [2.723822, 0.117727, 22.204441], [2.723822, 0.117727, 29.992442], [2.723822, 0.117727, 37.780443], [2.723822, 0.117727, 45.568444], [0.030678, 2.872227, 29.992442], [0.030678, 2.872227, 37.780443], [0.030678, 2.872227, 45.568444]]}, "structure_after_relaxing_A": {"symbols": ["O", "O", "O", "O", "O", "O", "O", "O", "O", "O", "O", "O", "O", "O", "O", "O", "O", "O", "O", "O", "O", "O", "O", "O", "O", "O", "O", "O", "O", "O", "O", "O", "O", "Nb", "Nb", "Nb", "Nb", "Nb", "Nb", "Nb", "Nb", "Nb", "Nb", "Nb", "K", "K", "K", "K", "K", "K", "K", "K", "K", "K", "K", "O", "O", "O", "O", "O", "O", "O", "O", "O", "O", "O", "O", "O", "O", "O", "O", "O", "O", "O", "O", "O", "O", "O", "O", "O", "O", "O", "O", "O", "O", "O", "O", "O", "O", "O", "O", "O", "O", "O", "Ga", "Ga", "Ga", "Ga", "Ga", "Ga", "Ga", "Ga", "Ga", "Ga", "Ga", "Ga", "Ga", "La", "La", "La", "La", "La", "La", "La", "La", "La", "La", "La", "La", "La"], "cell": [[5.509, 0.0, 0.0], [0.0, 5.509, 0.0], [0.0, 0.0, 47.515444]], "positions": [[1.405616, 1.371679, -0.265093], [1.377118, 1.377382, 8.074404], [1.383518, 1.360254, 16.132006], [4.131618, 1.377118, 8.07428], [4.136165, 1.375806, 16.162101], [1.35991, 4.133083, -0.273672], [1.377382, 4.131882, 8.074404], [1.363747, 4.114869, 16.134593], [4.131882, 4.131618, 8.07428], [4.122732, 4.13217, 16.149031], [5.597576, 5.517604, 2.007172], [5.508938, 5.508996, 10.092928], [5.540392, 5.494217, 18.168468], [2.680796, 2.768717, 2.041206], [2.754562, 2.754496, 10.092928], [2.715712, 2.756825, 18.162073], [1.3686, 1.381646, 4.063725], [1.377118, 1.377382, 12.111451], [1.220454, 1.5276, 20.229837], [4.135935, 1.378699, 4.004461], [4.131618, 1.377118, 12.111575], [3.920881, 1.152743, 20.182907], [1.369834, 4.147009, 4.066617], [1.377382, 4.131882, 12.111451], [1.614997, 4.358296, 20.342128], [4.136993, 4.14807, 4.006536], [4.131882, 4.131618, 12.111575], [4.320838, 3.936014, 20.114861], [-0.015619, 0.005805, 6.058188], [6.2e-05, 4e-06, 14.130099], [2.764761, 2.758642, 6.078594], [2.754438, 2.754504, 14.130099], [2.878192, 2.73442, 22.129894], [-0.036037, 0.025192, 0.115713], [0.0, 0.0, 8.074342], [0.001506, -0.0074, 16.136974], [2.7545, 2.7545, 8.074342], [2.751423, 2.748978, 16.145457], [0.005003, 0.011016, 4.119757], [0.0, 0.0, 12.111513], [-0.021551, -0.023649, 20.187705], [2.749144, 2.766035, 3.951272], [2.7545, 2.7545, 12.111513], [2.750622, 2.738512, 20.198569], [2.761741, 5.526613, 2.003612], [2.754516, 5.508995, 10.092928], [2.75094, 5.493256, 18.130231], [5.495383, 2.774048, 2.006098], [5.508984, 2.754495, 10.092928], [5.503831, 2.727318, 18.121437], [2.7546, 0.004732, 6.060719], [2.754484, 5e-06, 14.130099], [-0.001496, 2.75986, 6.060832], [1.6e-05, 2.754505, 14.130099], [0.013826, 2.735861, 22.318911], [1.503703, 1.258358, 24.022344], [1.243878, 1.513764, 31.652188], [1.246587, 1.509678, 39.442117], [4.147613, 1.357234, 24.372688], [3.998378, 1.240736, 32.226696], [4.000748, 1.239182, 40.00667], [4.175026, 1.438789, 0.016037], [1.431465, 4.147054, 24.032349], [1.510622, 4.268264, 31.652188], [1.509107, 4.263037, 39.439922], [4.089761, 4.176493, 24.350977], [4.265122, 3.995236, 32.226696], [4.263953, 3.993286, 40.005838], [4.099068, 4.182966, 0.005628], [0.317245, 0.036428, 26.127208], [0.379071, 0.049131, 33.886442], [0.366604, 0.043663, 41.652835], [2.430743, 2.770302, 26.127347], [2.375429, 2.803631, 33.886442], [2.39269, 2.803962, 41.662296], [1.216737, 1.55224, 28.312137], [1.243878, 1.513764, 36.120696], [1.193961, 1.552501, 43.849075], [3.970798, 1.214496, 27.800443], [3.998378, 1.240736, 35.546189], [3.95723, 1.187604, 43.353932], [1.556117, 4.312606, 28.312293], [1.510622, 4.268264, 36.120696], [1.556806, 4.312291, 43.856238], [4.319139, 3.952552, 27.774667], [4.265122, 3.995236, 35.546189], [4.313566, 3.947135, 43.361259], [5.333852, 5.493743, 22.13617], [5.13963, 5.455464, 29.997908], [5.129929, 5.459869, 37.780443], [5.229409, 5.498781, 45.526038], [3.127909, 2.711502, 30.000179], [3.133571, 2.705369, 37.780443], [3.058194, 2.718845, 45.526092], [0.035646, -0.023006, 24.178607], [0.0, 0.0, 31.939442], [-0.002673, -0.004275, 39.713891], [2.748136, 2.732013, 24.182983], [2.7545, 2.7545, 31.939442], [2.758324, 2.750388, 39.717117], [2.753486, 2.780259, 0.042546], [-0.008673, 0.012236, 28.054283], [0.0, 0.0, 35.833442], [0.016199, -0.011919, 43.582481], [2.771365, 2.765879, 28.055301], [2.7545, 2.7545, 35.833442], [2.740732, 2.743445, 43.605244], [2.752114, 5.449619, 26.115632], [2.785178, 5.391273, 33.886442], [2.782966, 5.375853, 41.65684], [5.501718, 2.688582, 26.060571], [5.478322, 2.636773, 33.886442], [5.483876, 2.622621, 41.657389], [2.778469, -0.028012, 22.456872], [2.725601, 0.132287, 29.995129], [2.723822, 0.117727, 37.780443], [2.757177, 0.069784, 45.539218], [0.032653, 2.883747, 29.980786], [0.030678, 2.872227, 37.780443], [-0.015127, 2.814233, 45.540551]]}}, "run_times": ["r²SCAN relaxation of a strained layer in the DFT code, 2 runs (20 atoms): 31 to 35 s each on 16 vCPUs (Intel Xeon).", "r²SCAN bands and permittivity of a strained layer in the DFT code (20 atoms): 189 s on 16 vCPUs (AMD EPYC).", "r²SCAN, HSE06, dielectric-dependent hybrid and spin–orbit levels of a strained layer in the DFT code, 2 runs (20 atoms): 123 to 168 s each on 16 vCPUs (AMD EPYC, Intel Xeon).", "r²SCAN relaxation of a strained layer in the DFT code, 2 runs (20 atoms): 37 s each on 16 vCPUs (AMD EPYC).", "r²SCAN bands and permittivity of a strained layer in the DFT code (20 atoms): 237 s on 16 vCPUs (AMD EPYC).", "r²SCAN relaxation of the superlattice (120 atoms): 193 s on 16 vCPUs (AMD EPYC)."]}